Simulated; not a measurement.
{"formula": "La3Ge", "space_group": "P4_2/n", "property": "orbital make-up of the electronic states", "method": {"name": "r²SCAN, with Löwdin's projections of the states", "program": "our DFT code", "known_error": "In our tests on 61 crystals, our DFT code and VASP agreed within 0.05 eV on a centre and 1 point on a share nine times in ten, but another choice of orbitals often changes a share by 10 to 60% of itself, and typically moves a centre by 0.1 eV, or by 0.3 for an early metal's d and 0.7 for a metal's p."}, "notes": ["Our DFT code projects the states on free atoms' orbitals, made orthogonal by Löwdin's method, and our own script averages over energy, so counts and shares are approximate.", "A shell's centre is the mean energy of the middle 80% of its filled states, over all its element's atoms, and its marks are the means around their 10% and 90% points. Its count includes its share of the bonds, so a formally empty shell has one too.", "Energies are from the Fermi level, and states are counted down to −12 eV, or −17 for La 5d, Ge 4s and Ge 4p. A shell may have gaps between its marks, so its centre is a mean and needn't be a level. Weight in a distant band can pull a mark far out, and the centre too.", "Densities of states are of both spins, and are converged to about 5%, except beside narrow peaks and in dips. Those at the Fermi level are averaged over about 0.1 eV, so beside a steep edge they take in its tail.", "The rest of the states lies in shells that aren't named, such as most elements' outer s, or in no orbital, as between the atoms. Most metals' empty p shells aren't projected on, so their neighbours' counts and shares take in part of that weight.", "The d shell of La is wide enough to take in part of the neighbours' states, so its weight in the filled states and at the Fermi level can be too high.", "The f shell of La is empty in the free atom, so its count is mixed in from other states, and its weight in the filled states and at the Fermi level depends much on the projection.", "The remaining notes are on the crystal's structure and ground state.", "r²SCAN can give a metal moments that are too large, or that the real one lacks, and can choose the wrong order."], "caution": "The crystal's structure or ground state is in some doubt; see the notes after the results.", "structure": {"origin_choice": 2, "cell": {"a": 12.829, "c": 6.288}, "sites": [["La", "8g", 0.0276, 0.5714, 0.24], ["La", "8g", 0.1106, 0.2206, 0.0225], ["La", "8g", 0.1385, 0.6657, 0.7214], ["Ge", "8g", 0.0466, 0.2072, 0.5308]], "relaxed_in": "r²SCAN", "starting_structure": "a calculated one from the Open Quantum Materials Database"}, "values": {"filled_shells": {"La 5d": {"electrons_per_atom": 2.2, "centre_eV": -1.22, "lower_mark_eV": -3.8, "upper_mark_eV": -0.3}, "La 4f": {"electrons_per_atom": 0.1, "centre_eV": -0.92, "lower_mark_eV": -2.5, "upper_mark_eV": -0.2}, "Ge 4s": {"electrons_per_atom": 1.4, "centre_eV": -7.81, "lower_mark_eV": -8.1, "upper_mark_eV": -7.4}, "Ge 4p": {"electrons_per_atom": 3.0, "centre_eV": -1.7, "lower_mark_eV": -2.6, "upper_mark_eV": -0.7}}, "states_at_the_fermi_level_per_eV_per_atom": 0.76, "mean_states_per_eV_per_atom_in_ranges_from_the_fermi_level": {"−1.5 to 0 eV": 1.04, "−0.3 to 0 eV": 0.79, "0 to 0.3 eV": 0.94, "0 to 1.5 eV": 1.28}, "shares_at_the_fermi_level_percent": {"La 5d": 80, "La 4f": 7, "Ge 4p": 5, "the rest": 7}, "states_at_the_fermi_level_per_eV_per_atom_of_its_element": {"La 5d": 0.81, "La 4f": 0.072, "Ge 4s": 0.015, "Ge 4p": 0.16}}, "ground_state": {"method": "r²SCAN", "program": "our DFT code", "energy_above_hull_meV_per_atom": 0, "magnetic_order": "ferrimagnetic"}, "notes_on_the_results": {"notes": ["Within 1.5 eV of the Fermi level the density of states, per eV and atom and averaged over about 0.1 eV, is highest (1.85) at the upper end of that range. Within 1.5 eV of the Fermi level it is lowest (0.69) at −0.10 eV.", "The remaining notes are on the crystal's structure and ground state.", "In its magnetic order, a distortion shifts atoms by up to 0.08 Å, which is averaged out in the structure that is given."]}, "run_times": {"this_property": ["Our DFT code, r²SCAN single point with density of states, with its SCF unconverged (32 atoms, 54 k-points, 275-point k-mesh for the density of states, spin-polarised): 29 min on 16 vCPUs (AMD EPYC).", "Our DFT code, r²SCAN single point with density of states (32 atoms, 54 k-points, 275-point k-mesh for the density of states, spin-polarised): 73 min on 32 vCPUs (Intel Xeon).", "Together these used 47 vCPU-hours."]}}